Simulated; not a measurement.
{"film": "amorphous In–Ga–Zn oxide (In:Ga:Zn = 2:2:1)", "defect": "one N in place of an O", "series": "N atoms in place of O in amorphous In–Ga–Zn oxide (In:Ga:Zn = 2:2:1), from site to site", "method": "Plane-wave PAW DFT in our DFT code, at the one k-point (¼, ¼, ¼) and at the film's own fixed lattice. r²SCAN found the structures, with the middle of a smooth cutoff at 330 eV in the searches and then at 540 eV. HSE06, DD-PBE0 and HISS are single points at those structures, at 510 eV. DD-PBE0 has 1/ε∞ = 0.278 of exact exchange, by the film's calculated ε∞, and HISS is a double range-separated hybrid. An even number of electrons was relaxed without spin, and then tested for a lower magnetic state in r²SCAN, but not in the hybrids. \"HSE06, relaxed\" is no single point, but has each structure converged again in HSE06. At each charge DFT relaxed starting structures about the site. Where a first round of those gave a form of the wanted sort, with an even number of electrons, a learned potential proposed more. The lowest form of that sort was taken, which needn't be the lowest in the cell. Where hops were searched, it then settled, step by step, into any lower minimum that it reaches with its charge kept, either over less than 0.2 eV or, if that minimum is no hop away, by a way no higher than its lowest hop. The film wasn't annealed about it. At −1 it's the ion N³⁻ at the chosen O's site, or within 2.5 Å of it. At 0 that N has one hole, and at +1 it's bonded to a neighbouring O, wherever the two then lie. A lone N with two holes, or one that is bonded to several O, wasn't searched. A single hole counts as trapped if two atoms have at least 0.45 of its spin in r²SCAN, by Hirshfeld's moments. r²SCAN tends to spread a hole, and to distort the film too little about it. It may find none where a hybrid would, and the hybrids' single points may bind one too weakly. That, or a missed form, would make the correlation energy U too low. A formation energy has the Fermi level at the same method's conduction edge, counts N from ½N₂ and O from ½O₂ at rest, and has Kumagai and Oba's correction for a charge's images. A level (q/q′) is the Fermi level at which those charges' lowest forms tie. Unless they say otherwise, levels are counted from the same method's conduction edge in the perfect cell, with its atoms at rest, so a positive one is in the band. The valence edge is that cell's highest filled level, and a level under it means that the holes would rather be in the band. Two charges' forms may lie at different places, and what is calculated from both then includes the energy of that move. The edges are from a 2×2×2 mesh through Γ. Electrons that spread over more than a quarter of the atoms are the band's, and give no value. Atoms' charges and spins, lengths and harmonic wavenumbers are r²SCAN's, the last with all but the defect's own atoms held. A free energy adds the ideal gases, those atoms' modes and an O₂'s spin states, less the chosen O's three modes for each O of the film that those atoms include or replace, and no other change in the film's vibrations or edges. To see whether the glass itself had relaxed, each of r²SCAN's forms was undone and relaxed, which can miss a gain. A form one hop away wasn't, and may include one. It's the end of a hop that was recorded, and others may end lower. In, Ga and Zn count as bonded to O, F or N within 2.65, 2.35 and 2.5 Å, and to Cl within 0.35 more. Two anions are bonded within 2.1 Å, or 2.3 with Cl. A metal's count of O leaves out an added O₂. Its bond to O is broken or made if it passes that length by 0.15 Å on both sides. Coordinates are in Å from the middle of the defect's anions, or from the O that has most of a lone hole, as are a form's distances to the chosen site and to other forms. The film's change leaves out any atom that is added or taken out, with its bonds.", "film's_making": "The film is modelled by 8 cubic, periodic and stoichiometric cells of 168 atoms, with no surface and no hydrogen of their own. A learned potential cooled each from a melt, at 10 K/ps from 1,900 to 700 K, at no pressure. r²SCAN relaxed the cells to zero pressure, though a cube keeps a shear stress of about 1 GPa, and aged them: it put a vacancy (neutral, and +2) or a proton at each O, or a hydride beside each metal atom, relaxed, undid that and relaxed again, and kept any form that was over 0.04 eV lower with no O–O or metal–metal bond. A wider search can still find lower ones. A sputtered or ALD film isn't made so, and its structure may differ.", "known_errors": "At 30 sites of ten such defects in three compositions, r²SCAN's search was repeated with up to twice the starts and other random shakes. Of their 55 forms, 51 kept their energy within 0.05 eV. The other four differed by 0.3 to 0.5 eV (20 to 35% of r²SCAN's mean gap), two each way, so a search can miss a lower form. In cells four times as large, relaxed again in r²SCAN at the lower cutoff and with no new search, 55 formation energies moved by 0.13 eV, and 39 levels by 0.12 (root mean squares; both about 9% of that gap). Those of charged added O, of two holes and of two trapped electrons moved by up to 0.5. At the same structures, 16 r²SCAN levels differed in VASP by 0.04 eV, and 47 formation energies by 0.08 (root mean squares; 3 and 6% of that gap). From each method's conduction edge, 27 two-electron levels of added O, and of N, F or Cl in an O's place, lay on average 0.60 eV higher in r²SCAN than in the RPA with G₀W₀'s edge, and 0.42 higher in HSE06 (20 and 14% of G₀W₀'s gap). DD-PBE0's and HISS's differed from the RPA's by 2 and 4% of it (root mean squares).", "lab_check": "No energy or level of this defect in an amorphous film was compared with a measurement, so those and their trends with composition are unchecked. In crystals, the enthalpies of making Zn₃N₂, GaN and InN from their metals' oxides and N₂, with O₂ given off, were compared with measured ones, at 298 K and with r²SCAN's harmonic modes. HSE06's were 8% too low (0.39 eV for each N; a root mean square), which misses our bar of 0.2 eV, DD-PBE0's 8%, r²SCAN's 6% and HISS's 3%. HSE06's changes between metals were off by 22% of the measured changes, within our bar of 50%. In crystalline ZnO, the (0/−1) level's depth under the conduction edge was compared with a measured optical threshold. HSE06's was 45% too shallow (0.95 eV), which misses our bar of 0.3 eV, r²SCAN's 72%, DD-PBE0's 30% and HISS's 27%, though a threshold can overstate a level's depth. There HSE06 puts most of the neutral form's hole on N, as is observed. The level's change between oxides is unchecked. HSE06's gap of amorphous InGaZnO₄ is 21% under measured ones, and DD-PBE0's and HISS's are 8 to 9% over.", "cell": {"atoms": "In28 Ga28 Zn14 O98", "side_Å": 12.98, "film's_density_g/cm³": 5.88}, "site": "cell 8, site 164 (InGaZn), an O that was chosen at random, apart from its cell's others", "that_O_in_the_perfect_film": {"its_metals_(and_how_many_O_each_has)": "Ga at 1.83 Å (4 O), Zn at 1.99 Å (4 O), In at 2.18 Å (6 O)", "Bader_charge_e": -1.31, "electron's_potential_energy_over_the_mean_at_O_eV": 0.67, "atoms_within_3.5_Å_of_it_xyz": "O 0.00 0.00 0.00; Ga -1.55 -0.44 -0.86; Zn 1.42 0.42 -1.33; In 1.35 -1.14 1.26; O 2.63 0.36 0.37; O -0.94 0.10 -2.60; Zn 0.08 3.00 -0.46; O -3.00 0.49 -0.10; O 0.95 -2.89 0.07; O 1.04 0.14 2.90; O -2.14 -2.19 -0.55; O -0.70 -1.98 2.41; O 1.13 2.18 -2.19; O 2.21 -1.12 -2.31"}, "cell's_gap_eV": {"r²SCAN": 1.27, "HSE06": 2.41, "DD-PBE0": 3.39, "HISS": 3.33, "HSE06, relaxed": 2.46}, "calculated_static_permittivity_in_the_correction": 12.5, "charges": [{"charge": "+1", "starting_structures": "33, of which 1 shared their charge with a band, or had no bond to hold it", "it_is": "N bonded to an O", "bonds": ["O–N at 1.541 Å"], "its_anions": [{"atom": "O", "its_metals_(and_how_many_O_each_has)": "Ga at 1.95 Å (4 O), In at 2.12 Å (6 O)", "Bader_charge_e": -0.89}, {"atom": "N", "its_metals_(and_how_many_O_each_has)": "Ga at 1.87 Å (3 O), Zn at 2.01 Å (3 O), Ga at 2.02 Å (4 O)", "Bader_charge_e": -0.95}], "from_the_chosen_site_Å": 2.84, "film's_change": {"furthest_move": "O by 0.89 Å", "move_over_0.5_Å": "4 O, 1 Ga and 1 Zn", "bonds_broken": "2 In–O, 1 Ga–O and 1 Zn–O", "bonds_made": "2 In–O, 1 Ga–O and 2 Zn–O"}, "atoms_within_3.5_Å_xyz": "O -0.26 0.41 -0.60; N 0.26 -0.41 0.60; Ga 0.19 -1.41 -1.15; Ga -1.27 -0.82 1.60; Zn 2.09 0.21 1.16; In 0.26 2.46 -0.69; O -2.81 -0.69 0.32; O 1.97 2.10 0.47; O -0.74 2.65 1.14; O -1.37 -1.56 -2.19; O 1.69 -1.32 -2.23; O 0.39 -3.10 -0.37; Ga -2.87 -0.71 -1.58; O 3.11 -1.37 0.37", "its_own_atoms'_wavenumbers_cm⁻¹": [815, 680, 502, 437, 309, 235], "highest_filled_Kohn–Sham_level,_where_it's_over_the_valence_edge_and_lies_at_the_defect,_from_the_conduction_edge_eV": {"HSE06": -2.16, "DD-PBE0": -3.11, "HISS": -3.04, "HSE06, relaxed": -2.1}, "formation_energy_eV": {"r²SCAN": 5.58, "HSE06": 5.67, "DD-PBE0": 6.1, "HISS": 6.23, "HSE06, relaxed": 5.7}, "of_which_the_images'_correction_in_r²SCAN_eV": 0.11, "to_add_for_a_free_energy_eV": {"against": "1 bar of N₂ and 0.2 bar of O₂"}}, {"charge": "0", "starting_structures": "8, of which 1 shared their charge with a band, or had no bond to hold it", "its_anions": [{"atom": "N", "its_metals_(and_how_many_O_each_has)": "Ga at 1.89 Å (3 O), Zn at 1.98 Å (3 O), In at 2.18 Å (5 O)", "Bader_charge_e": -1.15, "spin": 0.79}], "atoms_with_at_least_0.1_of_the_hole's_spin": [{"atom": "N", "its_metals_(and_how_many_O_each_has)": "Ga at 1.89 Å (3 O), Zn at 1.98 Å (3 O), In at 2.18 Å (5 O)", "Bader_charge_e": -1.15, "spin": 0.79, "is_the_defect's_own_atom": true}], "from_the_chosen_site_Å": 0.17, "film's_change": {"furthest_move": "O by 0.10 Å"}, "atoms_within_3.5_Å_xyz": "N 0.00 0.00 0.00; Ga -1.67 -0.28 -0.83; Zn 1.41 0.60 -1.25; In 1.39 -1.00 1.35; O 2.65 0.54 0.47; O -1.07 0.26 -2.58; O 0.93 -2.75 0.14; O -2.25 -2.05 -0.49; O 1.00 0.29 2.97; O -3.09 0.67 -0.05; Zn 0.06 3.20 -0.43; O -0.76 -1.88 2.53; O 2.19 -0.94 -2.25; O 1.11 2.35 -2.14", "formation_energy_eV": {"r²SCAN": 4.76, "HSE06": 4.82, "DD-PBE0": 4.83, "HISS": 4.89, "HSE06, relaxed": 4.82}}, {"charge": "−1", "starting_structures": "23", "it_is": "a nitride ion", "its_anions": [{"atom": "N", "its_metals_(and_how_many_O_each_has)": "Ga at 1.87 Å (3 O), Zn at 1.99 Å (3 O), Zn at 2.01 Å (3 O), In at 2.20 Å (5 O)", "Bader_charge_e": -1.56}], "from_the_chosen_site_Å": 0.28, "film's_change": {"furthest_move": "Zn by 0.82 Å", "move_over_0.5_Å": "1 Zn", "bonds_broken": "2 Zn–O"}, "atoms_within_3.5_Å_xyz": "N 0.00 0.00 0.00; Ga -1.53 -0.66 -0.84; Zn 1.41 0.12 -1.40; Zn -0.07 2.00 -0.09; In 1.31 -1.32 1.18; O 2.74 0.10 0.38; O -1.07 -0.16 -2.66; O -3.07 0.22 -0.12; O 1.03 -0.21 2.95; O 0.90 -3.11 0.02; O -1.52 2.49 -1.45; O -2.14 -2.42 -0.59; O 1.26 1.76 -2.49; O 1.79 2.84 0.12; O -1.08 2.82 1.50; Ga 2.63 1.71 1.26; O -0.80 -2.29 2.39", "its_own_atoms'_wavenumbers_cm⁻¹": [692, 530, 444], "highest_filled_Kohn–Sham_level,_where_it's_over_the_valence_edge_and_lies_at_the_defect,_from_the_conduction_edge_eV": {"r²SCAN": -0.71, "HSE06": -1.62, "DD-PBE0": -2.55, "HISS": -2.39, "HSE06, relaxed": -1.7}, "formation_energy_eV": {"r²SCAN": 4.35, "HSE06": 4.09, "DD-PBE0": 3.71, "HISS": 3.87, "HSE06, relaxed": 4.05}, "of_which_the_images'_correction_in_r²SCAN_eV": 0.12, "to_add_for_a_free_energy_eV": {"against": "1 bar of N₂ and 0.2 bar of O₂"}}], "between_the_charges'_forms_in_r²SCAN_Å": {"+1 and 0": 2.8, "+1 and −1": 2.9, "0 and −1": 0.4}, "levels_from_the_conduction_edge_eV": {"(+1/−1)": {"r²SCAN": -0.62, "HSE06": -0.79, "DD-PBE0": -1.19, "HISS": -1.18, "HSE06, relaxed": -0.83}, "(+1/0)": {"r²SCAN": -0.82, "HSE06": -0.85, "DD-PBE0": -1.27, "HISS": -1.34, "HSE06, relaxed": -0.88}, "(0/−1)": {"r²SCAN": -0.41, "HSE06": -0.73, "DD-PBE0": -1.12, "HISS": -1.01, "HSE06, relaxed": -0.77}}, "those_levels_over_the_valence_edge_eV": {"(+1/−1)": {"r²SCAN": 0.66, "HSE06": 1.62, "DD-PBE0": 2.19, "HISS": 2.15, "HSE06, relaxed": 1.63}, "(+1/0)": {"r²SCAN": 0.46, "HSE06": 1.57, "DD-PBE0": 2.12, "HISS": 1.99, "HSE06, relaxed": 1.58}, "(0/−1)": {"r²SCAN": 0.86, "HSE06": 1.68, "DD-PBE0": 2.27, "HISS": 2.32, "HSE06, relaxed": 1.69}}, "correlation_energy_U,_the_second_electron's_level_less_the_first's_eV": {"r²SCAN": 0.4, "HSE06": 0.12, "DD-PBE0": 0.15, "HISS": 0.33, "HSE06, relaxed": 0.11}, "stablest_of_these_charges_at_the_conduction_edge,_before_any_hop": {"r²SCAN": "−1", "HSE06": "−1", "DD-PBE0": "−1", "HISS": "−1", "HSE06, relaxed": "−1"}, "those_methods_agree_on_it": true, "note_on_the_runs": "A run of rough relaxations has up to four, with the time of all and the steps of the longest.", "run_times": ["rough r²SCAN relaxations of a search, in our DFT code, 33 runs (168 atoms): 72 to 1,842 s each on 4 vCPUs (AMD EPYC, Intel Xeon).", "relaxations with a learned potential, and not DFT, 2 runs (168 atoms): 8 s each on one shared H100.", "r²SCAN relaxation and single point, in our DFT code, 5 runs (168 atoms): 167 to 512 s each on 8 vCPUs (AMD EPYC, Intel Xeon).", "single points in HSE06, DD-PBE0, HISS, with the search for lower states, in our DFT code, 3 runs (168 atoms): 48 to 99 s each on one H100.", "HSE06 relaxation and single point, in our DFT code, 3 runs (168 atoms): 25 to 45 s each on one H100.", "r²SCAN force constants by finite differences, in our DFT code, 3 runs (168 atoms): 212 to 1,270 s each on 8 vCPUs (AMD EPYC, Intel Xeon).", "the molecule N₂ in each method, with its modes, in our DFT code (2 atoms): 272 s on 8 vCPUs (Intel Xeon).", "the molecule O₂ in each method, in our DFT code (2 atoms): 53 s on one H100.", "rough r²SCAN relaxations of a search, in our DFT code (168 atoms): 38 s on 8 vCPUs (AMD EPYC).", "single points in HSE06, DD-PBE0, HISS, with the search for lower states, in our DFT code (168 atoms): 41 s on one H200.", "HSE06 relaxation and single point, in our DFT code (168 atoms): 28 s on one H200.", "single points in r²SCAN, HSE06, DD-PBE0, HISS, with the search for lower states, in our DFT code (168 atoms): 121 s on one H200.", "single points in HSE06, with the search for lower states, in our DFT code (168 atoms): 41 s on one H200."]}